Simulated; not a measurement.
{"formula": "RbAc2NpO6(O2)", "space_group": "P2/m", "property": "effective masses", "method": {"name": "r²SCAN without spin–orbit coupling or phonons, as the bare bands' conductivity masses, averaged over each edge's carriers at 300 K", "program": "The DFT code and BoltzTraP2 26.3.1"}, "notes": ["A carrier's mass is the harmonic mean over directions.", "The distance to the next band is the least at one k-point, among the states within 0.1 eV of the edge.", "Values are capped at 50 mₑ. A heavier mass is only rough, and the interpolation's noise can make it far too light.", "In reality an actinide's 5f bands are much changed by spin–orbit coupling and by correlation, which are left out, so the figures for any edge that is made of them are only a rough guide.", "Coordinates of k are in the reciprocal axes of the conventional cell.", "The remaining notes are on the crystal's structure and ground state.", "Where empty 5f levels set the gap, that in r²SCAN can be far narrower than a hybrid functional's, and we haven't tested it against measurement."], "caution": "Some of these results are doubtful; see the notes after them.", "structure": {"cell": {"a": 4.262, "b": 8.734, "c": 5.53, "beta": 97.37}, "sites": [["Rb", "1a", 0, 0, 0], ["Ac", "2l", 0.5, 0.2779, 0.5], ["Np", "1b", 0, 0.5, 0], ["O", "2m", 0.4308, 0, 0.6185], ["O", "2n", 0.424, 0.5, 0.2168], ["O", "4o", 0.0509, 0.3199, 0.7716]], "relaxed_in": "r²SCAN", "starting_structure": "a calculated one from the Alexandria database"}, "values": {"electron_mass_mₑ": 5.8, "electron_masses_by_direction_mₑ": {"along a": 2.0, "normal to the ab plane": "over 50", "along b": "over 50"}, "electron_density_of_states_mass_mₑ": 12, "effective_density_of_conduction_states_at_300_K_per_cm3": 9.9e+20, "conduction_bottom_at": "zone-boundary point k = (0.5, 0, 0)", "distance_to_the_next_conduction_band_eV": 0.66, "hole_mass_mₑ": 4.5, "hole_masses_by_direction_mₑ": {"at 18° from the normal to the bc plane": 1.9, "at 18° from c": 7.2, "along b": "over 50"}, "hole_density_of_states_mass_mₑ": 6.2, "effective_density_of_valence_states_at_300_K_per_cm3": 3.9e+20, "valence_top_at": "zone-boundary point k = (0.5, 0, 0)", "distance_to_the_next_valence_band_eV": 0.55}, "ground_state": {"method": "r²SCAN", "program": "dft", "energy_above_hull_meV_per_atom": 81, "magnetic_order": "none"}, "notes_on_the_results": {"notes": ["Electrons, whose edge lies at the zone-boundary point k = (0.5, 0, 0): 1.96 mₑ along a, 290 normal to the ab plane and 6400 along b, with a harmonic mean of 5.84. Their density-of-states mass, with all bands and valleys, is 11.6 mₑ. At the edge's own wavevector, the next band lies 0.84 eV higher. Among the states within 0.1 eV of the edge, that vertical distance falls to about 0.66 eV.", "Holes, whose edge lies at the zone-boundary point k = (0.5, 0, 0): 1.88 mₑ at 18° from the normal to the bc plane, 7.15 at 18° from c and 3700 along b, with a harmonic mean of 4.47. Their density-of-states mass, with all bands and valleys, is 6.20 mₑ. At the edge's own wavevector, the next band lies 0.75 eV lower. Among the states within 0.1 eV of the edge, that vertical distance falls to about 0.55 eV.", "The gap of these bands, 0.68 eV, is well under HSE06's with spin–orbit coupling, 2.06, so their edges may be other states than the real ones, or have other shapes."], "on_the_method": {"known_error": "We have no test on bands as narrow as its electrons' and holes', whose masses depend strongly on the functional, and whose real carriers often hop as small polarons."}}, "run_times": {"this_property": ["r²SCAN single point with band energies, 4 runs (12 atoms, 120 k-points): from 13 s (bands at 90 k-points) to 30 s (bands at 262 k-points) on 16 vCPUs (Intel Xeon), summing to 97 s.", "BoltzTraP2, band interpolation and Boltzmann transport (12 atoms, 2 bands, 320 irreducible k-points): 3 s on 4 vCPUs (Intel Xeon).", "Together these used 26 vCPU-minutes."]}}